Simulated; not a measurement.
{"formula": "TiP4O12", "space_group": "C2/c", "property": "elastic stiffness", "method": {"name": "r²SCAN, from the stresses under strains of about 1% with the atoms relaxed, at 0 K", "program": "dft", "known_error": "In our tests of r²SCAN on semiconductors and insulators without moments, the bulk modulus was typically 6% from the measured one (167 crystals), and the shear modulus 4%, mostly too high (57)."}, "notes": ["The constants are the independent ones, in Voigt's notation, with x along a and y in the plane of a and b.", "The first three moduli are a polycrystal's, as Hill's means of Reuss's and Voigt's bounds, and they give the sound speeds and the Debye temperature. The hydrostatic bulk modulus is a single crystal's, in the limit of zero pressure. The minimum conductivity is Cahill's estimate of what vibrations alone would carry in the same solid fully disordered, at high temperature, and isn't the crystal's.", "An elastically stable crystal can still have unstable vibrations.", "The remaining notes are on the crystal's structure and ground state.", "The gap in r²SCAN is typically 20 to 30% too narrow, by our tests."], "caution": "Some of these results are doubtful; see the notes after them.", "structure": {"cell": {"a": 11.85, "b": 8.28, "c": 10.081, "beta": 119.85}, "sites": [["Ti", "4e", 0, 0.0497, 0.25], ["P", "8f", 0.0015, 0.258, 0.9749], ["P", "8f", 0.2004, 0.4863, 0.1915], ["O", "8f", 0.0257, 0.2142, 0.3991], ["O", "8f", 0.0328, 0.1207, 0.9029], ["O", "8f", 0.1134, 0.3536, 0.657], ["O", "8f", 0.118, 0.3826, 0.0366], ["O", "8f", 0.1811, 0.0393, 0.317], ["O", "8f", 0.2175, 0.4082, 0.3294]], "relaxed_in": "r²SCAN", "starting_structure": "a calculated one from the Materials Project"}, "values": {"bulk_modulus_GPa": 29.0, "shear_modulus_GPa": 33.8, "young_modulus_GPa": 73.0, "poisson_ratio": 0.08, "elastically_stable": true, "elastic_constants_GPa": {"C11": 108, "C12": 19.8, "C13": 2.6, "C22": 69.7, "C23": 6.3, "C33": 51.0, "C44": 47.2, "C55": 47.6, "C66": 34.4, "C15": 45.7, "C25": -5.4, "C35": -0.2, "C46": 7.5}, "density_g_per_cm3": 2.82, "hydrostatic_bulk_modulus_GPa": 26.3, "bulk_modulus_bounds_GPa": [26.3, 31.8], "shear_modulus_bounds_GPa": [28.4, 39.2], "universal_anisotropy_index": 2.1, "bulk_over_shear_modulus": 0.86, "young_moduli_along_x_y_z_GPa": [54.9, 58.8, 50.4], "linear_compressibilities_along_x_y_z_per_TPa": [11.5, 8.7, 17.9], "longitudinal_sound_speed_km_per_s": 5.13, "transverse_sound_speed_km_per_s": 3.46, "mean_sound_speed_km_per_s": 3.78, "debye_temperature_K": 483, "minimum_lattice_thermal_conductivity_W_per_m_K": 1.2}, "ground_state": {"method": "r²SCAN", "program": "dft", "energy_above_hull_meV_per_atom": 23, "magnetic_order": "none"}, "notes_on_the_results": {"notes": ["The crystal is so anisotropic that its polycrystal's shear modulus, and what follows from that, is only a rough guide.", "The remaining notes are on the crystal's structure and ground state.", "Another structure of this formula, one from the Materials Project in space group Pbcn, lies 5 meV per atom below the crystal."]}, "run_times": {"this_property": ["r²SCAN relaxation in a fixed cell for the elastic constants, 9 runs (34 atoms, 48 k-points): from 16 s (2 steps) to 48 s (8 steps) on 16 vCPUs, summing to 5.2 min."]}}